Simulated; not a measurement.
{"formula": "Cu2IrCl8", "space_group": "P-1", "property": "magnetic ground state among collinear orders", "method": {"name": "r²SCAN+rVV10", "program": "dft", "known_error": "On oxides and halides that come out as metals without a U in our tests, it told rightly whether a magnet has a net moment or is an antiferromagnet in 25 of 44, and gave moments to 32 of 38 that have no magnetic order. Its competing phases and elements may have used any of our builds. Put on one zero, their energies agreed within 0.13 meV per atom in nine of ten, but about one magnetic run in fifty ended in another state."}, "notes": ["The moments are spins alone, and a site's is that within a sphere whose radius is about 0.4 of its atom's shortest bond. That holds only a third to three quarters of a 4d or 5d ion's spin.", "A label such as Cl2 counts that element's sites, in the structure's order.", "The values leave out spin–orbit coupling.", "r²SCAN binds monovalent Cu in halides too weakly against divalent Cu and the metal, by 0.3 to 0.5 eV for each Cu atom in our tests against measurement. So it makes the real CuCl, CuBr and CuI unstable, and halides with less Cu too stable.", "Without a U, r²SCAN+rVV10 can turn an insulating oxide or halide with moments into a metal.", "The magnetic orders were compared without spin–orbit coupling, which is strong on Ir, and can change which is lowest.", "r²SCAN+rVV10 can give a metal moments that are too large, or that the real one lacks, and can choose the wrong order."], "caution": "Some of these results are doubtful; see the notes after them.", "structure": {"cell": {"a": 5.996, "b": 6.701, "c": 7.091, "alpha": 70.96, "beta": 88.04, "gamma": 64.11}, "sites": [["Cu", "2i", 0.4913, 0.992, 0.7278], ["Ir", "1a", 0, 0, 0], ["Cl", "2i", 0.059, 0.239, 0.7025], ["Cl", "2i", 0.0692, 0.2123, 0.1727], ["Cl", "2i", 0.4328, 0.765, 0.0364], ["Cl", "2i", 0.4716, 0.7503, 0.5501]], "relaxed_in": "r²SCAN+rVV10", "starting_structure": "a calculated one from the Alexandria database"}, "values": {"magnetic_order": "ferromagnetic", "kind_of_order_is_decided_in_this_method": false, "net_moment_μB_per_formula_unit": 3.0, "magnetisation_T": 0.15, "site_moments_μB": {"Cu": 0.63, "Ir": 0.36, "Cl2": 0.12, "Cl4": 0.19, "Cl3": 0.09, "Cl1": 0.12}, "spin_polarisation_at_fermi_level_percent": -100, "whole_band_gap_of_the_insulating_spin_eV": 2.52, "with_spin_orbit": null, "without_it_on_the_same_k_points": null, "list_of_orders": [{"order": "parallel spins", "energy_meV_per_magnetic_atom": 0}, {"order": "spins opposed in none of the Cu–Cu pairs at 3.20 Å, none of the Cu–Ir pairs at 3.69 Å and all at 5.62 Å", "energy_meV_per_magnetic_atom": 1.9}, {"order": "spins opposed in none of the Cu–Cu pairs at 3.20 Å, all of the Cu–Ir pairs at 3.69 Å and all at 5.62 Å (0.2 μB on Ir)", "energy_meV_per_magnetic_atom": 6.1}, {"order": "spins opposed in all of the Cu–Cu pairs at 3.20 Å, none of the Cu–Ir pairs at 3.69 Å and none at 5.62 Å", "energy_meV_per_magnetic_atom": 10.0}]}, "ground_state": {"method": "r²SCAN+rVV10", "program": "dft", "energy_above_hull_meV_per_atom": 12}, "notes_on_the_results": {"notes": ["By their coarse meshes of k-points, the list's energies can be several meV off.", "The polarisation is averaged over about 0.1 eV, and is negative since it favours the minority spin.", "The crystal's relaxation began in space group C2/m with 11 atoms in the primitive cell, and didn't keep that symmetry.", "The magnetic order is undecided, since the lowest states are too close to rank with confidence. One of them has opposed spins and no net moment, and the values are for another.", "This is the lowest state found from 34 collinear starts. The list's distances and energies, per Cu or Ir atom, are from rougher runs with fewer k-points, on one structure close to the final one. With the two compared states relaxed and with the full k-points, the best other state lies 1.0 meV per Cu or Ir atom higher. With the full k-points, and relaxed, the order of another kind that might have come closest (at +1.9 in the rougher runs) lies 1.0 meV per Cu or Ir atom above this state. The list leaves out further states, from +12.9 up.", "Parallel spins gain 368 meV per Cu or Ir atom by a distortion that changes the crystal's symmetry, to which an opposed order led, and the comparison allows for that.", "It is a half-metal, with its gap in the majority spin."]}}